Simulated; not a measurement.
{"formula": "SrCa3Ru2O8", "space_group": "Iba2", "property": "relaxed structure and formation energy", "method": {"name": "r²SCAN", "program": "dft", "known_error": "On oxides and halides in our tests, it missed measured formation enthalpies by 0.07 eV per atom and volumes by 1% on average. Its competing phases and elements may have used one too. Put on one zero, their energies agreed within 0.13 meV per atom in nine of ten, but about one magnetic run in fifty ended in another state."}, "notes": ["A learned potential took the relaxation's first steps, and DFT finished it. No distortion of lower symmetry was looked for, except any that an order of spins or orbitals brings, so the crystal may be unstable against one.", "The hull is built from a list of measured and predicted phases of these elements, in the same method. Most of those were relaxed by a learned potential and then loosely by DFT, which in a few left the potential's cell as it was.", "In our tests the cohesive energies of 22 transition metals missed by 0.4 eV per atom on average, and a compound carries its elements' errors in proportion.", "The states at the Fermi level are averaged over about 0.1 eV.", "A label such as Ca1 counts that element's sites, in the structure's order.", "The formation energy is relative to fcc Sr (ferromagnetic in r²SCAN, unlike the real metal; the moments lower that metal by about 8 meV per Sr atom), fcc Ca, hcp Ru and O₂ molecules.", "Our list of phases has no other structure of this formula, so none was compared.", "The relaxed crystal is itself among the listed phases, one from the Materials Project.", "Without a U, r²SCAN can turn an insulating oxide or halide with moments into a metal.", "The calculation leaves out spin–orbit coupling, which is strong on Ru, and can change or remove the moments, and with them the order and any gap.", "r²SCAN can give a metal moments that are too large, or that the real one lacks, and can choose the wrong order."], "caution": "Some of these results are doubtful; see the notes after them.", "structure": {"cell": {"a": 5.328, "b": 5.328, "c": 25.18}, "sites": [["Sr", "4a", 0, 0, 0], ["Ca", "4a", 0, 0, 0.1526], ["Ca", "4b", 0, 0.5, 0.2487], ["Ca", "4b", 0, 0.5, 0.3999], ["Ru", "4a", 0, 0, 0.3238], ["Ru", "4b", 0, 0.5, 0.0781], ["O", "4a", 0, 0, 0.2423], ["O", "4a", 0, 0, 0.4047], ["O", "4b", 0, 0.5, 0.1594], ["O", "4b", 0, 0.5, 0.4936], ["O", "8c", 0.1852, 0.3148, 0.3242], ["O", "8c", 0.1937, 0.1937, 0.5795]], "relaxed_in": "r²SCAN", "before_relaxation": {"source": "a calculated one from the Materials Project", "space_group": "Iba2", "cell": {"a": 5.378, "b": 5.378, "c": 25.446}, "sites": [["Sr", "4a", 0, 0, 0], ["Ca", "4a", 0, 0, 0.1531], ["Ca", "4b", 0, 0.5, 0.249], ["Ca", "4b", 0, 0.5, 0.4005], ["Ru", "4a", 0, 0, 0.3243], ["Ru", "4b", 0, 0.5, 0.0781], ["O", "4a", 0, 0, 0.2425], ["O", "4a", 0, 0, 0.4055], ["O", "4b", 0, 0.5, 0.16], ["O", "4b", 0, 0.5, 0.4934], ["O", "8c", 0.1827, 0.3173, 0.3248], ["O", "8c", 0.1943, 0.1942, 0.5794]]}}, "values": {"formation_energy_eV_per_atom": -2.36, "energy_above_hull_meV_per_atom": 37, "cohesive_energy_eV_per_atom": 5.46, "band_gap_eV": 0.0, "states_at_fermi_level_per_eV_per_atom": 0.19, "unenhanced_sommerfeld_coefficient_mJ_per_K2_per_mol_of_atoms": 0.45, "density_g_per_cm3": 5.0, "volume_Å3_per_atom": 12.76, "magnetic_order": "ferromagnetic", "kind_of_order_is_decided_in_this_method": false, "net_moment_μB_per_formula_unit": 4.0, "dimensions_of_bonding": 3, "is_polar": true, "nearest_neighbours_Å": {"Ru–O": 1.93, "Ca–O": 2.25, "Sr–O": 2.4}, "neighbours": {"Sr": "7 O (1 at 2.40, 2 at 2.48 and 4 at 2.67 Å) [2 more O at 3.05 Å]", "Ca1, Ca2 and Ca3": "7 O (3 at 2.25 to 2.36 and 4 at 2.67 Å) [more O from 2.95 Å]", "Ru1 and Ru2": "6 O at 1.93 to 2.13 Å [RuO₆ octahedron, uneven bonds]", "O1 and O3": "1 Ru at 2.05 Å and 5 Ca (1 at 2.25 to 2.26 and 4 at 2.67 Å)", "O2": "1 Ru at 2.04 Å, 1 Sr at 2.40 Å and 4 Ca at 2.67 Å", "O4": "1 Ru at 2.13 Å, 1 Ca at 2.36 Å and 4 Sr at 2.67 Å", "O5": "2 Ru at 1.95 Å (151° apart) and 2 Ca at 2.36 Å", "O6": "2 Ru at 1.93 Å (155° apart), 1 Ca at 2.35 Å and 1 Sr at 2.48 Å"}, "shortest_distances_of_other_pairs_Å": {"Ca–Ru": 3.26, "Sr–Ru": 3.31, "Ca–Ca": 3.6, "Sr–Ca": 3.67, "Sr–Sr": 3.77, "Ru–Ru": 3.77}, "lowest_mixture_of_other_formulas": [{"formula": "CaRuO3", "space_group": "Pnma", "share_of_atoms": 0.417, "formation_energy_eV_per_atom": -2.075, "structure_is_from": "the Materials Project"}, {"formula": "Sr3CaRu2O9", "space_group": "P2_1/c", "share_of_atoms": 0.357, "formation_energy_eV_per_atom": -2.361, "structure_is_from": "the Materials Project"}, {"formula": "CaO", "space_group": "Fm-3m", "share_of_atoms": 0.214, "formation_energy_eV_per_atom": -3.219, "structure_is_from": "the Materials Project"}, {"formula": "Ru", "share_of_atoms": 0.012}], "energy_above_that_mixture_meV_per_atom": 37}, "notes_on_the_results": {"notes": ["Through its 7 O, Sr shares edges with 4 Sr, 5 Ca and 4 Ru, and corners with 4 Sr and 1 Ru. Through its 7 O, Ca1 shares edges with 1 Sr, 8 Ca and 4 Ru, and corners with 4 Ca and 1 Ru. Through its 7 O, Ca2 shares edges with 9 Ca and 4 Ru, and corners with 4 Ca and 1 Ru. Through its 7 O, Ca3 shares edges with 4 Sr, 5 Ca and 4 Ru, and corners with 4 Ca and 1 Ru. Through its 6 O, Ru1 shares edges with 8 Ca, and corners with 1 Sr, 1 Ca and 4 Ru (Ru–O–Ru 151°). Through its 6 O, Ru2 shares edges with 4 Sr and 4 Ca, and corners with 2 Ca and 4 Ru (Ru–O–Ru 155°).", "The magnetic order is undecided, since the lowest states are too close to rank with confidence."]}, "run_times": {"relaxation_and_ground_state": ["The learned potential PET-MAD, first guess at the structure, which DFT may not use (28 atoms): 14 s on 4 vCPUs (AMD EPYC).", "r²SCAN single point, 2 runs (28 atoms): 35 s (80 k-points, light settings) and 47 s (25 k-points, spin-polarised) on 4 vCPUs (AMD EPYC).", "r²SCAN single point, 14 runs (spin-polarised): from 24 s (28 atoms, 80 k-points, light settings) to 3.1 min (112 atoms, 24 k-points, light settings) on 16 vCPUs (AMD EPYC), summing to 17 min.", "r²SCAN relaxation, 3 runs (28 atoms, spin-polarised): from 74 s (100 k-points, 6 steps) to 2.7 min (100 k-points, 8 steps) on 16 vCPUs (AMD EPYC), summing to 5.5 min.", "r²SCAN single point, 4 runs (spin-polarised, light settings): from 85 s (28 atoms, 80 k-points) to 5.9 min (56 atoms, 40 k-points) on 16 vCPUs (AMD EPYC), summing to 11 min.", "r²SCAN single point with band energies, 2 runs (28 atoms, 240 k-points, spin-polarised): 74 s (bands at 5 k-points) and 2.4 min (bands at 120 k-points) on 16 vCPUs (AMD EPYC).", "Together these used 9.9 vCPU-hours."]}}